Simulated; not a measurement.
{"formula": "SrTiVO5", "space_group": "C2/c", "property": "electric field gradients and quadrupole couplings", "method": {"name": "r²SCAN+U (U = 1.4 eV on Ti and 1 eV on V)", "program": "dft", "known_error": "In our tests on 74 crystals, none a known magnet or with a U, 83 quadrupole couplings lay typically 10% from the measured ones, but small ones can be far off, and in four salts with nearly degenerate d orbitals Fe's Mössbauer splittings were mostly 1.6 to 3 times too large."}, "notes": ["The gradients are for atoms at rest. Vzz is the tensor's principal value of largest size. A coupling is the size of eQVzz/h, for the isotope's tabulated quadrupole moment Q (Stone, IAEA, INDC(NDS)-0833, 2021). A site's number counts its element's sites in the structure's order.", "The gradients are those of the magnetic state, whose order, uneven filling of the orbitals or slight distortion can give a site a gradient or an asymmetry that the structure's symmetry forbids. Where it makes a site's atoms differ, the largest is given. An NQR line leaves out the hyperfine field of that order, which would split it.", "The remaining notes are on the crystal's structure and ground state.", "r²SCAN+U can choose the wrong magnetic order, or give one to a crystal that really has none.", "A U can give moments to a compound with one d electron that really has none, as it does the metal SrVO₃, and VO₂, whose ions really pair."], "caution": "Some of these results are doubtful; see the notes after them.", "values": {"sites": {"Sr": {"Vzz_1e21_V_per_m2": 10.3, "asymmetry": 0.06, "isotope": "87Sr", "quadrupole_coupling_size_MHz": 76.0, "highest_NQR_line_MHz": 12.7}, "Ti": {"Vzz_1e21_V_per_m2": -8.41, "asymmetry": 0.24, "isotope": "49Ti", "quadrupole_coupling_size_MHz": 50.2, "highest_NQR_line_MHz": 10.7}, "V": {"Vzz_1e21_V_per_m2": -4.54, "asymmetry": 0.46, "Vzz_axis": "along a", "isotope": "51V", "quadrupole_coupling_size_MHz": 5.71, "highest_NQR_line_MHz": 1.2}, "O1": {"Vzz_1e21_V_per_m2": 0.96, "asymmetry": 0.06, "isotope": "17O", "quadrupole_coupling_size_MHz": 0.592, "highest_NQR_line_MHz": 0.178}, "O2": {"Vzz_1e21_V_per_m2": 2.93, "asymmetry": 0.4, "isotope": "17O", "quadrupole_coupling_size_MHz": 1.81, "highest_NQR_line_MHz": 0.528}, "O3": {"Vzz_1e21_V_per_m2": 2.77, "asymmetry": 0.83, "isotope": "17O", "quadrupole_coupling_size_MHz": 1.71, "highest_NQR_line_MHz": 0.466}}}, "structure": {"cell": {"a": 6.699, "b": 9.246, "c": 7.217, "beta": 111.82}, "sites": [["Sr", "4e", 0, 0.3263, 0.25], ["Ti", "4a", 0, 0, 0], ["V", "4e", 0, 0.6814, 0.25], ["O", "4e", 0, 0.0593, 0.25], ["O", "8f", 0.0923, 0.2007, 0.6007], ["O", "8f", 0.187, 0.4391, 0.919]], "relaxed_in": "r²SCAN+U (U = 1.4 eV on Ti and 1 eV on V)", "starting_structure": "a calculated one from the Alexandria database"}, "ground_state": {"method": "r²SCAN+U", "program": "dft", "energy_above_hull_meV_per_atom": 53, "magnetic_order": "ferromagnetic", "kind_of_order_is_decided_in_this_method": false}, "notes_on_the_results": {"notes": ["By Löwdin's projections, V's d orbitals hold 3.25 electrons, and dxy + dx²−y² − (dxz + dyz)/2 − dz² is −0.53, with z along the axis of Vzz. These counts move charge from anions to cations, so they compare only between sites with like neighbours, and to about 0.03 electron. A positive imbalance makes Vzz more positive, but uneven p orbitals, which aren't counted, often outweigh it.", "Where the asymmetry is near 1, Vzz's sign and axis say little.", "The remaining notes are on the crystal's structure and ground state.", "The magnetic order is undecided, since the lowest states are too close to rank with confidence.", "The gap depends on the order: in r²SCAN+U and on the same k-points, another state, with opposed spins and no net moment, has a gap that is 0.39 eV wider.", "The electrons with a U may settle in several states, and this is the lowest that a search found in this cell."]}, "run_times": {"this_property": ["r²SCAN+U single point with electric field gradients (16 atoms, 192 k-points, spin-polarised): 24 s on 16 vCPUs (AMD EPYC).", "r²SCAN+U single point (16 atoms, 192 k-points, spin-polarised): 32 s on 16 vCPUs (AMD EPYC).", "Together these used 15 vCPU-minutes."]}}